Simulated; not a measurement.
{"property": "adsorption energy", "adsorbate": "HCHO", "adsorbate_name": "formaldehyde", "adsorbate_formula": "CH2O", "surface": "TiN(111), with a full layer of NH in the places of the next N", "series": ["Adsorption of aldehydes and ketones on TiN(111), with a full layer of NH in the places of the next N, changing the groups on the carbonyl"], "definition": "The energy of the slab with one adsorbate, less those of the relaxed clean slab and the free adsorbate, so that a negative one means binding. It has no zero-point, thermal or spin–orbit term.", "method": "Plane-wave PAW DFT, with a dipole correction and Gaussian smearing of 0.2 eV, extrapolated to none. r²SCAN+rVV10 relaxed the slabs at a cutoff of 570 eV with a shifted 2×2 mesh, and their energies are single points with a shifted 3×3 mesh. rev-vdW-DF2 and vdW-DF2 each relaxed the lowest structure and its references again, with no search of its own (so a looser form may be lower in it) and with the slab scaled to its own lattice, at 510 eV (570 for vdW-DF2). The free adsorbate is in a box, at Γ with 0.01 eV of smearing. The DFT code's cutoffs are the middle of a smooth edge, and its single points have its search for lower electronic states. The slab's runs have no spin.", "slab": "The slab was cut from the bulk crystal, with 7 atomic layers, of which 4 are Ti. The lowest 3 are held at the bulk's places. A held layer of O covers its back. Its cell has 48 Ti, 48 N, 12 H and 12 O, and one adsorbate on one side, which is 1.08 per nm².", "search": "The learned potential PET-MAD with D3 and another learned potential proposed poses from 208 starts and 48 further moves. DFT took a few steps in 10 trials, and went on to relax 4. The search was for the whole molecule, and didn't look for its reactions, whose products may lie much lower. Starts were put in contact, so a barrier may lie between the gas and a structure here.", "known_errors": "This sort of face wasn't checked against measurements. On others r²SCAN+rVV10 mostly bound small adsorbates too strongly, with mean errors of 23% for atoms, radicals and CO on bare metals, 31% for other molecules there and 41% on bare conducting compounds. Against the RPA on its own structures, on Cu, Ru, Mo and TiN, r²SCAN+rVV10 bound molecules more strongly by 0.42 eV on average (44%, in 38 cases), and atoms and radicals by 0.45 eV (12%, in 17). rev-vdW-DF2 did so by 21% and 13%. In 70 random cases, two searches that were at least as thorough as this one differed by over 0.05 eV in five (by up to 1.2 eV, or about 50%), and in a sixth only one of them found a minimum with the molecule whole. So a lower structure is missed in a few per cent or more. In 25 cases, 1.3 to 2 times the area moved the energy by 0.02 eV on average (1%), and 0.19 at most. On ten metallic faces two more held layers moved CO's and O's energies by 0.06 eV on average (2%), and by 0.13 at most.", "notes": ["The full, ordered layer is an idealised ending."], "adsorption_energy_eV": {"r²SCAN+rVV10": -0.26, "rev-vdW-DF2": -0.23, "vdW-DF2": -0.24}, "agreement": "The 3 functionals agree on the sign. They span 0.03 eV, or 12% of r²SCAN+rVV10's value.", "in_r²SCAN+rVV10": {"geometry": {"about": "A bond here is a distance within 0.4 Å of the sum of two covalent radii, or 0.3 Å with H.", "binding": "No atom of it is within bonding distance of the surface, and it has no ordinary hydrogen bond.", "pair_that_comes_nearest_to_a_bond_ang": {"adsorbate C to surface H": 2.38}, "height_of_its_lowest_O_over_the_outermost_N_ang": 2.85, "its_most_changed_bonds_free_and_adsorbed_ang": {"C–O": [[1.198, 1.207]], "C–H": [[1.109, 1.108], [1.109, 1.109]]}, "largest_move_in_the_slab_but_for_H_ang": {"Ti": 0.01}, "shortest_distance_to_its_periodic_images_ang": 8.48}, "parts_of_the_energy_eV": {"straining_the_slab": 0.02, "straining_the_adsorbate": 0.0, "joining_the_two_in_those_shapes": -0.28}, "rVV10's_term_within_the_whole_eV": -0.13, "bader_charges_e": {"net_on_the_adsorbate's_atoms": -0.07}, "dipole_of_the_free_adsorbate_debye": 2.3, "work_function_clean_and_covered_eV": [2.49, 2.65], "vibrations": {"about": "Harmonic and unscaled. The slab is fixed. Modes against the surface are rough, and those under 100 cm⁻¹ aren't listed.", "free_per_cm": [2906, 2856, 1813, 1530, 1265, 1194], "adsorbed_per_cm": [2916, 2860, 1724, 1507, 1257, 1130, 213, 124], "change_of_zero_point_energy_on_adsorption_eV": 0.02}, "other_relaxed_structures": [{"binding": "No atom of it is within bonding distance of the surface. It accepts 1 hydrogen bond.", "energy_from_the_same_zero_eV": -0.26}], "structure": {"about": "In Å, from the slab's nearest atom, with z along the outward normal.", "cell_ang": [[10.347, 0.0, 0.0], [-5.174, 8.961, 0.0], [0.0, 0.0, 27.0]], "adsorbate": ["C 1.39 1.18 1.91", "O 0.20 1.38 1.85", "H 2.10 2.00 2.16", "H 1.83 0.18 1.73"], "nearest_atoms_of_the_slab": ["H 0.00 0.00 0.00", "H 2.78 1.47 0.01", "H 0.05 2.88 0.01", "H 2.70 -1.58 0.01", "N 2.70 1.44 -1.01", "N 0.10 -0.06 -1.01", "H -2.44 1.42 0.01", "N 0.10 2.93 -1.00", "H 2.69 4.42 0.01", "N 2.70 -1.55 -1.00", "H 5.30 -0.07 0.01"]}}, "as_the_other_functionals_relaxed_it": {"rev-vdW-DF2": {"lattice_longer_by_percent": 0.1, "distance_from_its_C_to_H_ang": 2.38}, "vdW-DF2": {"lattice_longer_by_percent": 2.5, "distance_from_its_C_to_H_ang": 2.52}}, "orbital_levels_from_the_vacuum_eV": {"about": "An empty level within 1.2 eV of the vacuum is left out.", "r²SCAN+rVV10": {"free_adsorbate": {"highest_filled": -6.51, "lowest_empty": -2.29}}}, "runs_below": "They are those on the slab with its adsorbate, and any that ran out of memory. The references' had like inputs, and are left out with their warnings. The first steps were stopped after six on purpose, which the DFT code can call a failure.", "run_times": ["relaxations with a learned potential, and not DFT (124 atoms): 26 s on one shared H100.", "search for poses with the learned potential PET-MAD-S 1.6.0 and D3 (124 atoms): 1,364 s on 16 vCPUs (AMD EPYC).", "r²SCAN+rVV10 first steps from several poses in the DFT code, 3 runs (124 atoms): 430 to 968 s each on 8 vCPUs (AMD EPYC, Intel Xeon).", "r²SCAN+rVV10 relaxation, 4 runs (124 atoms): 108 to 599 s each on 8 vCPUs (AMD EPYC, Intel Xeon).", "r²SCAN+rVV10 forces at displaced structures, for vibrations, in the DFT code (124 atoms): 3,278 s on 8 vCPUs (Intel Xeon).", "r²SCAN+rVV10 single point, 3 runs (124 atoms): 345 to 514 s each on 8 vCPUs (AMD EPYC).", "rev-vdW-DF2 relaxation (124 atoms): 482 s on 8 vCPUs (Intel Xeon).", "rev-vdW-DF2 single point (124 atoms): 416 s on 8 vCPUs (Intel Xeon).", "vdW-DF2 relaxation (124 atoms): 1,552 s on 8 vCPUs (Intel Xeon).", "vdW-DF2 single point (124 atoms): 153 s on 8 vCPUs (Intel Xeon)."]}